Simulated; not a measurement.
{"series": "Quadrupole couplings: added H atoms in amorphous In–Ga–Zn oxides with Ga:Zn = 1:3", "what_changes": "In's share of the cations, and the rate of cooling where the members' names differ in it", "about": "These values are gathered from the members' own records, and the series may have further members that aren't given here. A pair of members is compared in the methods that have both. The methods disagree on it if two put it in opposite orders, each by more than any stated margin, and it's otherwise too close to tell if one is within that margin. Signs are counted likewise. A percentage is null where the mean size is within the margin. Agreement between methods doesn't show that they're right.", "quantities": [{"quantity": "the mean over a film of the size of ²H's C_Q at a hydroxyl's H at charge +1, in MHz", "methods_and_checks": ["Plane-wave PAW DFT in VASP 6.6.1, with the potentials In_d, Ga_d_GW, Zn, O and H, at 450 eV, in a periodic amorphous cell of about 72 metal atoms, made self-consistent at the one k-point (¼, ¼, ¼). Each run begins with a rough one in PBEsol, which in a charged cell gives a BRMIX warning, as it starts from neutral atoms. Every run is a single point at a structure that r²SCAN relaxed in our DFT code, in a cell that a learned potential had quenched. A defect's structure is a minimum from a search about one site. It needn't be the lowest there, nor its charge the stable one. The cell has one defect for about 100 O, and a uniform background cancels any charge. Its O are matched to the perfect film's by the least movement, which also names any vacant site, and a distance from the defect is from the nearest of that site and its H. r²SCAN and LAK are meta-GGAs, and HSE06 is a screened hybrid. A quadrupole coupling, as NMR sees it, is C_Q = eQV_zz/h, where V_zz is the largest principal value in size of the electric field gradient at the nucleus, with the atoms at rest and no spin. η is that tensor's asymmetry, from 0 to 1, and near 1 the sign of C_Q means little. Q is 2.85783 for ²H, −25.58 for ¹⁷O, 772 for ¹¹⁵In, 107 for ⁷¹Ga and 122 for ⁶⁷Zn, in mb (Pyykkö, Mol. Phys. 116, 1328, 2018), the last good to 8%. The cores are frozen, so their polarisation is left out. The atoms described are any H, any hydroxyl's O, the nearest metal to any H on metal and, where electrons are trapped, the nearby metal or pair of metals whose spheres gain most s electrons in r²SCAN. Beside an H, those must also match the metals that hold the electrons in our DFT code. If that leaves no O or no metal, the most changed one is added, which is that within 4 Å whose 1s level the defect moves most, up or down. In, Ga and Zn count as bonded to O within 2.65, 2.35 and 2.5 Å, and to H within 2.45, 2.2 and 2.25, and H to O within 1.3. Against PySCF's r²SCAN with all electrons in 11 small molecules, the gradients at In, Ga and Zn were on average 10 to 12% too small with the usual potentials, and 2 to 4% with semicore ones, which free the next s and p shells. With either they were about 4% too small at O, and 3% too large at H. In four cells of amorphous InGaZnO₄, semicore potentials raised In's by 10%, Ga's by 9% and Zn's by 4%. No value here is corrected for that. In five defects' cells with the usual potentials, a cutoff of 600 eV or four k-points moved an element's in r²SCAN by under 1% on average. No larger cell was tried, and no second code has repeated a film. Against seven measured couplings of Zn, Ga and O in crystalline oxides and hydroxides, r²SCAN's median miss was 20%, which misses our bar of 15%, LAK's 20% and HSE06's 18%. r²SCAN's were 20 to 26% too small at three Ga, 43% at the one Zn, and up to 17% too large at three O. With semicore potentials, which we tried afterwards, its median miss was 18%. We found none at In or H, or in a film. Sites with no such form, which can be most of them, give no value. Two sites that lead to one form count once, and a quantity is over those that have it in all its methods. The methods share their atoms, so they can agree on a difference that is only the sample's scatter."], "members": [{"member": "In:Ga:Zn = 2:1:3, cooled at 10 K/ps", "note": "Over 29 values, with a standard error of about 0.009. In 3, the form lies over another that a wider search found at its site. In 11, the form leaves a lasting rearrangement of the film.", "r²SCAN": 0.231, "LAK": 0.229, "HSE06": 0.232}, {"member": "In:Ga:Zn = 5:1:3, cooled at 10 K/ps", "note": "Over 25 values, with a standard error of about 0.010. In 2, the form lies over another that a wider search found at its site. In 6, the form leaves a lasting rearrangement of the film. In 2, the form relaxes to another structure in HSE06.", "r²SCAN": 0.22, "LAK": 0.218, "HSE06": 0.221}], "agreement": {"margin": 0.014, "all methods": {"on_each_member's_sign": {"agree": 2, "disagree": 0}, "on_each_pair's_order": {"agree": 0, "disagree": 0, "too_close_to_tell": 1}}, "LAK against r²SCAN": {"on_each_member's_sign": {"agree": 2, "disagree": 0}, "on_each_pair's_order": {"agree": 0, "disagree": 0, "too_close_to_tell": 1}, "mean_difference": -0.002, "mean_absolute_difference_as_percent_of_the_mean_size": 0.9, "mean_absolute_difference_in_changes_between_members_as_percent_of_their_mean_size": null}, "HSE06 against r²SCAN": {"on_each_member's_sign": {"agree": 2, "disagree": 0}, "on_each_pair's_order": {"agree": 0, "disagree": 0, "too_close_to_tell": 1}, "mean_difference": 0.001, "mean_absolute_difference_as_percent_of_the_mean_size": 0.4, "mean_absolute_difference_in_changes_between_members_as_percent_of_their_mean_size": null}}}, {"quantity": "the mean over a film of the size of ²H's C_Q at a hydroxyl's H at charge −1 (with two electrons trapped on metals), in MHz", "methods_and_checks": ["Plane-wave PAW DFT in VASP 6.6.1, with the potentials In_d, Ga_d_GW, Zn, O and H, at 450 eV, in a periodic amorphous cell of about 72 metal atoms, made self-consistent at the one k-point (¼, ¼, ¼). Each run begins with a rough one in PBEsol, which in a charged cell gives a BRMIX warning, as it starts from neutral atoms. Every run is a single point at a structure that r²SCAN relaxed in our DFT code, in a cell that a learned potential had quenched. A defect's structure is a minimum from a search about one site. It needn't be the lowest there, nor its charge the stable one. The cell has one defect for about 100 O, and a uniform background cancels any charge. Its O are matched to the perfect film's by the least movement, which also names any vacant site, and a distance from the defect is from the nearest of that site and its H. r²SCAN and LAK are meta-GGAs, and HSE06 is a screened hybrid. A quadrupole coupling, as NMR sees it, is C_Q = eQV_zz/h, where V_zz is the largest principal value in size of the electric field gradient at the nucleus, with the atoms at rest and no spin. η is that tensor's asymmetry, from 0 to 1, and near 1 the sign of C_Q means little. Q is 2.85783 for ²H, −25.58 for ¹⁷O, 772 for ¹¹⁵In, 107 for ⁷¹Ga and 122 for ⁶⁷Zn, in mb (Pyykkö, Mol. Phys. 116, 1328, 2018), the last good to 8%. The cores are frozen, so their polarisation is left out. The atoms described are any H, any hydroxyl's O, the nearest metal to any H on metal and, where electrons are trapped, the nearby metal or pair of metals whose spheres gain most s electrons in r²SCAN. Beside an H, those must also match the metals that hold the electrons in our DFT code. If that leaves no O or no metal, the most changed one is added, which is that within 4 Å whose 1s level the defect moves most, up or down. In, Ga and Zn count as bonded to O within 2.65, 2.35 and 2.5 Å, and to H within 2.45, 2.2 and 2.25, and H to O within 1.3. Against PySCF's r²SCAN with all electrons in 11 small molecules, the gradients at In, Ga and Zn were on average 10 to 12% too small with the usual potentials, and 2 to 4% with semicore ones, which free the next s and p shells. With either they were about 4% too small at O, and 3% too large at H. In four cells of amorphous InGaZnO₄, semicore potentials raised In's by 10%, Ga's by 9% and Zn's by 4%. No value here is corrected for that. In five defects' cells with the usual potentials, a cutoff of 600 eV or four k-points moved an element's in r²SCAN by under 1% on average. No larger cell was tried, and no second code has repeated a film. Against seven measured couplings of Zn, Ga and O in crystalline oxides and hydroxides, r²SCAN's median miss was 20%, which misses our bar of 15%, LAK's 20% and HSE06's 18%. r²SCAN's were 20 to 26% too small at three Ga, 43% at the one Zn, and up to 17% too large at three O. With semicore potentials, which we tried afterwards, its median miss was 18%. We found none at In or H, or in a film. Sites with no such form, which can be most of them, give no value. Two sites that lead to one form count once, and a quantity is over those that have it in all its methods. The methods share their atoms, so they can agree on a difference that is only the sample's scatter."], "members": [{"member": "In:Ga:Zn = 2:1:3, cooled at 10 K/ps", "note": "Over 29 values, with a standard error of about 0.011. In 18, the form leaves a lasting rearrangement of the film. In 29, the form is of a sort that in HSE06 is almost never as stable as charge +1, except in Ga-rich films with no In. In 16, the form is shallow in r²SCAN, and may ionise in a larger cell. In 6, the form lies over another that a wider search found at its site. In 2, the form relaxes to another structure in HSE06.", "r²SCAN": 0.216, "LAK": 0.214, "HSE06": 0.217}, {"member": "In:Ga:Zn = 5:1:3, cooled at 10 K/ps", "note": "Over 26 values, with a standard error of about 0.012. In 20, the form is shallow in r²SCAN, and may ionise in a larger cell. In 7, the form lies over another that a wider search found at its site. In 26, the form is of a sort that in HSE06 is almost never as stable as charge +1, except in Ga-rich films with no In. In 18, the form leaves a lasting rearrangement of the film. In 3, the form relaxes to another structure in HSE06.", "r²SCAN": 0.21, "LAK": 0.208, "HSE06": 0.211}], "agreement": {"margin": 0.017, "all methods": {"on_each_member's_sign": {"agree": 2, "disagree": 0}, "on_each_pair's_order": {"agree": 0, "disagree": 0, "too_close_to_tell": 1}}, "LAK against r²SCAN": {"on_each_member's_sign": {"agree": 2, "disagree": 0}, "on_each_pair's_order": {"agree": 0, "disagree": 0, "too_close_to_tell": 1}, "mean_difference": -0.002, "mean_absolute_difference_as_percent_of_the_mean_size": 0.9, "mean_absolute_difference_in_changes_between_members_as_percent_of_their_mean_size": null}, "HSE06 against r²SCAN": {"on_each_member's_sign": {"agree": 2, "disagree": 0}, "on_each_pair's_order": {"agree": 0, "disagree": 0, "too_close_to_tell": 1}, "mean_difference": 0.001, "mean_absolute_difference_as_percent_of_the_mean_size": 0.5, "mean_absolute_difference_in_changes_between_members_as_percent_of_their_mean_size": null}}}, {"quantity": "the mean over a film of the size of ²H's C_Q at an H on metal at charge −1, in MHz", "methods_and_checks": ["Plane-wave PAW DFT in VASP 6.6.1, with the potentials In_d, Ga_d_GW, Zn, O and H, at 450 eV, in a periodic amorphous cell of about 72 metal atoms, made self-consistent at the one k-point (¼, ¼, ¼). Each run begins with a rough one in PBEsol, which in a charged cell gives a BRMIX warning, as it starts from neutral atoms. Every run is a single point at a structure that r²SCAN relaxed in our DFT code, in a cell that a learned potential had quenched. A defect's structure is a minimum from a search about one site. It needn't be the lowest there, nor its charge the stable one. The cell has one defect for about 100 O, and a uniform background cancels any charge. Its O are matched to the perfect film's by the least movement, which also names any vacant site, and a distance from the defect is from the nearest of that site and its H. r²SCAN and LAK are meta-GGAs, and HSE06 is a screened hybrid. A quadrupole coupling, as NMR sees it, is C_Q = eQV_zz/h, where V_zz is the largest principal value in size of the electric field gradient at the nucleus, with the atoms at rest and no spin. η is that tensor's asymmetry, from 0 to 1, and near 1 the sign of C_Q means little. Q is 2.85783 for ²H, −25.58 for ¹⁷O, 772 for ¹¹⁵In, 107 for ⁷¹Ga and 122 for ⁶⁷Zn, in mb (Pyykkö, Mol. Phys. 116, 1328, 2018), the last good to 8%. The cores are frozen, so their polarisation is left out. The atoms described are any H, any hydroxyl's O, the nearest metal to any H on metal and, where electrons are trapped, the nearby metal or pair of metals whose spheres gain most s electrons in r²SCAN. Beside an H, those must also match the metals that hold the electrons in our DFT code. If that leaves no O or no metal, the most changed one is added, which is that within 4 Å whose 1s level the defect moves most, up or down. In, Ga and Zn count as bonded to O within 2.65, 2.35 and 2.5 Å, and to H within 2.45, 2.2 and 2.25, and H to O within 1.3. Against PySCF's r²SCAN with all electrons in 11 small molecules, the gradients at In, Ga and Zn were on average 10 to 12% too small with the usual potentials, and 2 to 4% with semicore ones, which free the next s and p shells. With either they were about 4% too small at O, and 3% too large at H. In four cells of amorphous InGaZnO₄, semicore potentials raised In's by 10%, Ga's by 9% and Zn's by 4%. No value here is corrected for that. In five defects' cells with the usual potentials, a cutoff of 600 eV or four k-points moved an element's in r²SCAN by under 1% on average. No larger cell was tried, and no second code has repeated a film. Against seven measured couplings of Zn, Ga and O in crystalline oxides and hydroxides, r²SCAN's median miss was 20%, which misses our bar of 15%, LAK's 20% and HSE06's 18%. r²SCAN's were 20 to 26% too small at three Ga, 43% at the one Zn, and up to 17% too large at three O. With semicore potentials, which we tried afterwards, its median miss was 18%. We found none at In or H, or in a film. Sites with no such form, which can be most of them, give no value. Two sites that lead to one form count once, and a quantity is over those that have it in all its methods. The methods share their atoms, so they can agree on a difference that is only the sample's scatter."], "members": [{"member": "In:Ga:Zn = 2:1:3, cooled at 10 K/ps", "note": "Over 28 values, with a standard error of about 0.003. In 13, the form leaves a lasting rearrangement of the film. In 28, the form is of a sort that usually isn't the lowest at this charge. In 1, the form relaxes to another structure in HSE06. In 1, the form lies over another that a wider search found at its site.", "r²SCAN": 0.062, "LAK": 0.064, "HSE06": 0.064}, {"member": "In:Ga:Zn = 5:1:3, cooled at 10 K/ps", "note": "Over 24 values, with a standard error of about 0.004. In 24, the form is of a sort that usually isn't the lowest at this charge. In 6, the form leaves a lasting rearrangement of the film."}]}, {"quantity": "the mean over a film of the size of ¹¹⁵In's C_Q at a metal with a share of the trapped electrons at charge −1 (with two electrons trapped on metals), in MHz", "methods_and_checks": ["Plane-wave PAW DFT in VASP 6.6.1, with the potentials In_d, Ga_d_GW, Zn, O and H, at 450 eV, in a periodic amorphous cell of about 72 metal atoms, made self-consistent at the one k-point (¼, ¼, ¼). Each run begins with a rough one in PBEsol, which in a charged cell gives a BRMIX warning, as it starts from neutral atoms. Every run is a single point at a structure that r²SCAN relaxed in our DFT code, in a cell that a learned potential had quenched. A defect's structure is a minimum from a search about one site. It needn't be the lowest there, nor its charge the stable one. The cell has one defect for about 100 O, and a uniform background cancels any charge. Its O are matched to the perfect film's by the least movement, which also names any vacant site, and a distance from the defect is from the nearest of that site and its H. r²SCAN and LAK are meta-GGAs, and HSE06 is a screened hybrid. A quadrupole coupling, as NMR sees it, is C_Q = eQV_zz/h, where V_zz is the largest principal value in size of the electric field gradient at the nucleus, with the atoms at rest and no spin. η is that tensor's asymmetry, from 0 to 1, and near 1 the sign of C_Q means little. Q is 2.85783 for ²H, −25.58 for ¹⁷O, 772 for ¹¹⁵In, 107 for ⁷¹Ga and 122 for ⁶⁷Zn, in mb (Pyykkö, Mol. Phys. 116, 1328, 2018), the last good to 8%. The cores are frozen, so their polarisation is left out. The atoms described are any H, any hydroxyl's O, the nearest metal to any H on metal and, where electrons are trapped, the nearby metal or pair of metals whose spheres gain most s electrons in r²SCAN. Beside an H, those must also match the metals that hold the electrons in our DFT code. If that leaves no O or no metal, the most changed one is added, which is that within 4 Å whose 1s level the defect moves most, up or down. In, Ga and Zn count as bonded to O within 2.65, 2.35 and 2.5 Å, and to H within 2.45, 2.2 and 2.25, and H to O within 1.3. Against PySCF's r²SCAN with all electrons in 11 small molecules, the gradients at In, Ga and Zn were on average 10 to 12% too small with the usual potentials, and 2 to 4% with semicore ones, which free the next s and p shells. With either they were about 4% too small at O, and 3% too large at H. In four cells of amorphous InGaZnO₄, semicore potentials raised In's by 10%, Ga's by 9% and Zn's by 4%. No value here is corrected for that. In five defects' cells with the usual potentials, a cutoff of 600 eV or four k-points moved an element's in r²SCAN by under 1% on average. No larger cell was tried, and no second code has repeated a film. Against seven measured couplings of Zn, Ga and O in crystalline oxides and hydroxides, r²SCAN's median miss was 20%, which misses our bar of 15%, LAK's 20% and HSE06's 18%. r²SCAN's were 20 to 26% too small at three Ga, 43% at the one Zn, and up to 17% too large at three O. With semicore potentials, which we tried afterwards, its median miss was 18%. We found none at In or H, or in a film. Sites with no such form, which can be most of them, give no value. Two sites that lead to one form count once, and a quantity is over those that have it in all its methods. The methods share their atoms, so they can agree on a difference that is only the sample's scatter."], "members": [{"member": "In:Ga:Zn = 2:1:3, cooled at 10 K/ps", "note": "Over 29 values, with a standard error of about 19. In 18, the form leaves a lasting rearrangement of the film. In 29, the form is of a sort that in HSE06 is almost never as stable as charge +1, except in Ga-rich films with no In. In 13, the form is shallow in r²SCAN, and may ionise in a larger cell. In 4, the form lies over another that a wider search found at its site. In 2, the form relaxes to another structure in HSE06.", "r²SCAN": 311.0, "LAK": 323.0}, {"member": "In:Ga:Zn = 5:1:3, cooled at 10 K/ps", "note": "Over 32 values, with a standard error of about 15. In 25, the form is shallow in r²SCAN, and may ionise in a larger cell. In 8, the form lies over another that a wider search found at its site. In 32, the form is of a sort that in HSE06 is almost never as stable as charge +1, except in Ga-rich films with no In. In 23, the form leaves a lasting rearrangement of the film. In 4, the form relaxes to another structure in HSE06.", "r²SCAN": 233.0, "LAK": 243.0, "HSE06": 250.0}]}, {"quantity": "the mean over a film of the size of ¹¹⁵In's C_Q at the most changed metal within 4 Å at charge +1, in MHz", "methods_and_checks": ["Plane-wave PAW DFT in VASP 6.6.1, with the potentials In_d, Ga_d_GW, Zn, O and H, at 450 eV, in a periodic amorphous cell of about 72 metal atoms, made self-consistent at the one k-point (¼, ¼, ¼). Each run begins with a rough one in PBEsol, which in a charged cell gives a BRMIX warning, as it starts from neutral atoms. Every run is a single point at a structure that r²SCAN relaxed in our DFT code, in a cell that a learned potential had quenched. A defect's structure is a minimum from a search about one site. It needn't be the lowest there, nor its charge the stable one. The cell has one defect for about 100 O, and a uniform background cancels any charge. Its O are matched to the perfect film's by the least movement, which also names any vacant site, and a distance from the defect is from the nearest of that site and its H. r²SCAN and LAK are meta-GGAs, and HSE06 is a screened hybrid. A quadrupole coupling, as NMR sees it, is C_Q = eQV_zz/h, where V_zz is the largest principal value in size of the electric field gradient at the nucleus, with the atoms at rest and no spin. η is that tensor's asymmetry, from 0 to 1, and near 1 the sign of C_Q means little. Q is 2.85783 for ²H, −25.58 for ¹⁷O, 772 for ¹¹⁵In, 107 for ⁷¹Ga and 122 for ⁶⁷Zn, in mb (Pyykkö, Mol. Phys. 116, 1328, 2018), the last good to 8%. The cores are frozen, so their polarisation is left out. The atoms described are any H, any hydroxyl's O, the nearest metal to any H on metal and, where electrons are trapped, the nearby metal or pair of metals whose spheres gain most s electrons in r²SCAN. Beside an H, those must also match the metals that hold the electrons in our DFT code. If that leaves no O or no metal, the most changed one is added, which is that within 4 Å whose 1s level the defect moves most, up or down. In, Ga and Zn count as bonded to O within 2.65, 2.35 and 2.5 Å, and to H within 2.45, 2.2 and 2.25, and H to O within 1.3. Against PySCF's r²SCAN with all electrons in 11 small molecules, the gradients at In, Ga and Zn were on average 10 to 12% too small with the usual potentials, and 2 to 4% with semicore ones, which free the next s and p shells. With either they were about 4% too small at O, and 3% too large at H. In four cells of amorphous InGaZnO₄, semicore potentials raised In's by 10%, Ga's by 9% and Zn's by 4%. No value here is corrected for that. In five defects' cells with the usual potentials, a cutoff of 600 eV or four k-points moved an element's in r²SCAN by under 1% on average. No larger cell was tried, and no second code has repeated a film. Against seven measured couplings of Zn, Ga and O in crystalline oxides and hydroxides, r²SCAN's median miss was 20%, which misses our bar of 15%, LAK's 20% and HSE06's 18%. r²SCAN's were 20 to 26% too small at three Ga, 43% at the one Zn, and up to 17% too large at three O. With semicore potentials, which we tried afterwards, its median miss was 18%. We found none at In or H, or in a film. Sites with no such form, which can be most of them, give no value. Two sites that lead to one form count once, and a quantity is over those that have it in all its methods. The methods share their atoms, so they can agree on a difference that is only the sample's scatter."], "members": [{"member": "In:Ga:Zn = 2:1:3, cooled at 10 K/ps", "note": "Over 12 values, with a standard error of about 22. In 1, the form lies over another that a wider search found at its site. In 2, the form leaves a lasting rearrangement of the film.", "r²SCAN": 204.0, "LAK": 202.0, "HSE06": 216.0}, {"member": "In:Ga:Zn = 5:1:3, cooled at 10 K/ps", "note": "Over 14 values, with a standard error of about 21. In 1, the form lies over another that a wider search found at its site. In 3, the form leaves a lasting rearrangement of the film. In 1, the form relaxes to another structure in HSE06.", "r²SCAN": 222.0, "LAK": 220.0, "HSE06": 233.0}], "agreement": {"margin": 31.0, "all methods": {"on_each_member's_sign": {"agree": 2, "disagree": 0}, "on_each_pair's_order": {"agree": 0, "disagree": 0, "too_close_to_tell": 1}}, "LAK against r²SCAN": {"on_each_member's_sign": {"agree": 2, "disagree": 0}, "on_each_pair's_order": {"agree": 0, "disagree": 0, "too_close_to_tell": 1}, "mean_difference": -2.0, "mean_absolute_difference_as_percent_of_the_mean_size": 0.9, "mean_absolute_difference_in_changes_between_members_as_percent_of_their_mean_size": null}, "HSE06 against r²SCAN": {"on_each_member's_sign": {"agree": 2, "disagree": 0}, "on_each_pair's_order": {"agree": 0, "disagree": 0, "too_close_to_tell": 1}, "mean_difference": 11.5, "mean_absolute_difference_as_percent_of_the_mean_size": 5.4, "mean_absolute_difference_in_changes_between_members_as_percent_of_their_mean_size": null}}}, {"quantity": "the mean over a film of the size of ¹¹⁵In's C_Q at the nearest metal to an H on metal at charge −1, in MHz", "methods_and_checks": ["Plane-wave PAW DFT in VASP 6.6.1, with the potentials In_d, Ga_d_GW, Zn, O and H, at 450 eV, in a periodic amorphous cell of about 72 metal atoms, made self-consistent at the one k-point (¼, ¼, ¼). Each run begins with a rough one in PBEsol, which in a charged cell gives a BRMIX warning, as it starts from neutral atoms. Every run is a single point at a structure that r²SCAN relaxed in our DFT code, in a cell that a learned potential had quenched. A defect's structure is a minimum from a search about one site. It needn't be the lowest there, nor its charge the stable one. The cell has one defect for about 100 O, and a uniform background cancels any charge. Its O are matched to the perfect film's by the least movement, which also names any vacant site, and a distance from the defect is from the nearest of that site and its H. r²SCAN and LAK are meta-GGAs, and HSE06 is a screened hybrid. A quadrupole coupling, as NMR sees it, is C_Q = eQV_zz/h, where V_zz is the largest principal value in size of the electric field gradient at the nucleus, with the atoms at rest and no spin. η is that tensor's asymmetry, from 0 to 1, and near 1 the sign of C_Q means little. Q is 2.85783 for ²H, −25.58 for ¹⁷O, 772 for ¹¹⁵In, 107 for ⁷¹Ga and 122 for ⁶⁷Zn, in mb (Pyykkö, Mol. Phys. 116, 1328, 2018), the last good to 8%. The cores are frozen, so their polarisation is left out. The atoms described are any H, any hydroxyl's O, the nearest metal to any H on metal and, where electrons are trapped, the nearby metal or pair of metals whose spheres gain most s electrons in r²SCAN. Beside an H, those must also match the metals that hold the electrons in our DFT code. If that leaves no O or no metal, the most changed one is added, which is that within 4 Å whose 1s level the defect moves most, up or down. In, Ga and Zn count as bonded to O within 2.65, 2.35 and 2.5 Å, and to H within 2.45, 2.2 and 2.25, and H to O within 1.3. Against PySCF's r²SCAN with all electrons in 11 small molecules, the gradients at In, Ga and Zn were on average 10 to 12% too small with the usual potentials, and 2 to 4% with semicore ones, which free the next s and p shells. With either they were about 4% too small at O, and 3% too large at H. In four cells of amorphous InGaZnO₄, semicore potentials raised In's by 10%, Ga's by 9% and Zn's by 4%. No value here is corrected for that. In five defects' cells with the usual potentials, a cutoff of 600 eV or four k-points moved an element's in r²SCAN by under 1% on average. No larger cell was tried, and no second code has repeated a film. Against seven measured couplings of Zn, Ga and O in crystalline oxides and hydroxides, r²SCAN's median miss was 20%, which misses our bar of 15%, LAK's 20% and HSE06's 18%. r²SCAN's were 20 to 26% too small at three Ga, 43% at the one Zn, and up to 17% too large at three O. With semicore potentials, which we tried afterwards, its median miss was 18%. We found none at In or H, or in a film. Sites with no such form, which can be most of them, give no value. Two sites that lead to one form count once, and a quantity is over those that have it in all its methods. The methods share their atoms, so they can agree on a difference that is only the sample's scatter."], "members": [{"member": "In:Ga:Zn = 2:1:3, cooled at 10 K/ps", "note": "Over 6 values, with a standard error of about 49. In 3, the form leaves a lasting rearrangement of the film. In 6, the form is of a sort that usually isn't the lowest at this charge."}, {"member": "In:Ga:Zn = 5:1:3, cooled at 10 K/ps", "note": "Over 13 values, with a standard error of about 23. In 13, the form is of a sort that usually isn't the lowest at this charge. In 3, the form leaves a lasting rearrangement of the film."}]}, {"quantity": "the mean over a film of the size of ¹⁷O's C_Q at a hydroxyl's O at charge +1, in MHz", "methods_and_checks": ["Plane-wave PAW DFT in VASP 6.6.1, with the potentials In_d, Ga_d_GW, Zn, O and H, at 450 eV, in a periodic amorphous cell of about 72 metal atoms, made self-consistent at the one k-point (¼, ¼, ¼). Each run begins with a rough one in PBEsol, which in a charged cell gives a BRMIX warning, as it starts from neutral atoms. Every run is a single point at a structure that r²SCAN relaxed in our DFT code, in a cell that a learned potential had quenched. A defect's structure is a minimum from a search about one site. It needn't be the lowest there, nor its charge the stable one. The cell has one defect for about 100 O, and a uniform background cancels any charge. Its O are matched to the perfect film's by the least movement, which also names any vacant site, and a distance from the defect is from the nearest of that site and its H. r²SCAN and LAK are meta-GGAs, and HSE06 is a screened hybrid. A quadrupole coupling, as NMR sees it, is C_Q = eQV_zz/h, where V_zz is the largest principal value in size of the electric field gradient at the nucleus, with the atoms at rest and no spin. η is that tensor's asymmetry, from 0 to 1, and near 1 the sign of C_Q means little. Q is 2.85783 for ²H, −25.58 for ¹⁷O, 772 for ¹¹⁵In, 107 for ⁷¹Ga and 122 for ⁶⁷Zn, in mb (Pyykkö, Mol. Phys. 116, 1328, 2018), the last good to 8%. The cores are frozen, so their polarisation is left out. The atoms described are any H, any hydroxyl's O, the nearest metal to any H on metal and, where electrons are trapped, the nearby metal or pair of metals whose spheres gain most s electrons in r²SCAN. Beside an H, those must also match the metals that hold the electrons in our DFT code. If that leaves no O or no metal, the most changed one is added, which is that within 4 Å whose 1s level the defect moves most, up or down. In, Ga and Zn count as bonded to O within 2.65, 2.35 and 2.5 Å, and to H within 2.45, 2.2 and 2.25, and H to O within 1.3. Against PySCF's r²SCAN with all electrons in 11 small molecules, the gradients at In, Ga and Zn were on average 10 to 12% too small with the usual potentials, and 2 to 4% with semicore ones, which free the next s and p shells. With either they were about 4% too small at O, and 3% too large at H. In four cells of amorphous InGaZnO₄, semicore potentials raised In's by 10%, Ga's by 9% and Zn's by 4%. No value here is corrected for that. In five defects' cells with the usual potentials, a cutoff of 600 eV or four k-points moved an element's in r²SCAN by under 1% on average. No larger cell was tried, and no second code has repeated a film. Against seven measured couplings of Zn, Ga and O in crystalline oxides and hydroxides, r²SCAN's median miss was 20%, which misses our bar of 15%, LAK's 20% and HSE06's 18%. r²SCAN's were 20 to 26% too small at three Ga, 43% at the one Zn, and up to 17% too large at three O. With semicore potentials, which we tried afterwards, its median miss was 18%. We found none at In or H, or in a film. Sites with no such form, which can be most of them, give no value. Two sites that lead to one form count once, and a quantity is over those that have it in all its methods. The methods share their atoms, so they can agree on a difference that is only the sample's scatter."], "members": [{"member": "In:Ga:Zn = 2:1:3, cooled at 10 K/ps", "note": "Over 29 values, with a standard error of about 0.18. In 3, the form lies over another that a wider search found at its site. In 11, the form leaves a lasting rearrangement of the film.", "r²SCAN": 5.12, "LAK": 5.37, "HSE06": 5.16}, {"member": "In:Ga:Zn = 5:1:3, cooled at 10 K/ps", "note": "Over 25 values, with a standard error of about 0.21. In 2, the form lies over another that a wider search found at its site. In 6, the form leaves a lasting rearrangement of the film. In 2, the form relaxes to another structure in HSE06.", "r²SCAN": 4.91, "LAK": 5.16, "HSE06": 4.93}], "agreement": {"margin": 0.3, "all methods": {"on_each_member's_sign": {"agree": 2, "disagree": 0}, "on_each_pair's_order": {"agree": 0, "disagree": 0, "too_close_to_tell": 1}}, "LAK against r²SCAN": {"on_each_member's_sign": {"agree": 2, "disagree": 0}, "on_each_pair's_order": {"agree": 0, "disagree": 0, "too_close_to_tell": 1}, "mean_difference": 0.25, "mean_absolute_difference_as_percent_of_the_mean_size": 5.0, "mean_absolute_difference_in_changes_between_members_as_percent_of_their_mean_size": null}, "HSE06 against r²SCAN": {"on_each_member's_sign": {"agree": 2, "disagree": 0}, "on_each_pair's_order": {"agree": 0, "disagree": 0, "too_close_to_tell": 1}, "mean_difference": 0.03, "mean_absolute_difference_as_percent_of_the_mean_size": 0.6, "mean_absolute_difference_in_changes_between_members_as_percent_of_their_mean_size": null}}}, {"quantity": "the mean over a film of the size of ¹⁷O's C_Q at a hydroxyl's O at charge −1 (with two electrons trapped on metals), in MHz", "methods_and_checks": ["Plane-wave PAW DFT in VASP 6.6.1, with the potentials In_d, Ga_d_GW, Zn, O and H, at 450 eV, in a periodic amorphous cell of about 72 metal atoms, made self-consistent at the one k-point (¼, ¼, ¼). Each run begins with a rough one in PBEsol, which in a charged cell gives a BRMIX warning, as it starts from neutral atoms. Every run is a single point at a structure that r²SCAN relaxed in our DFT code, in a cell that a learned potential had quenched. A defect's structure is a minimum from a search about one site. It needn't be the lowest there, nor its charge the stable one. The cell has one defect for about 100 O, and a uniform background cancels any charge. Its O are matched to the perfect film's by the least movement, which also names any vacant site, and a distance from the defect is from the nearest of that site and its H. r²SCAN and LAK are meta-GGAs, and HSE06 is a screened hybrid. A quadrupole coupling, as NMR sees it, is C_Q = eQV_zz/h, where V_zz is the largest principal value in size of the electric field gradient at the nucleus, with the atoms at rest and no spin. η is that tensor's asymmetry, from 0 to 1, and near 1 the sign of C_Q means little. Q is 2.85783 for ²H, −25.58 for ¹⁷O, 772 for ¹¹⁵In, 107 for ⁷¹Ga and 122 for ⁶⁷Zn, in mb (Pyykkö, Mol. Phys. 116, 1328, 2018), the last good to 8%. The cores are frozen, so their polarisation is left out. The atoms described are any H, any hydroxyl's O, the nearest metal to any H on metal and, where electrons are trapped, the nearby metal or pair of metals whose spheres gain most s electrons in r²SCAN. Beside an H, those must also match the metals that hold the electrons in our DFT code. If that leaves no O or no metal, the most changed one is added, which is that within 4 Å whose 1s level the defect moves most, up or down. In, Ga and Zn count as bonded to O within 2.65, 2.35 and 2.5 Å, and to H within 2.45, 2.2 and 2.25, and H to O within 1.3. Against PySCF's r²SCAN with all electrons in 11 small molecules, the gradients at In, Ga and Zn were on average 10 to 12% too small with the usual potentials, and 2 to 4% with semicore ones, which free the next s and p shells. With either they were about 4% too small at O, and 3% too large at H. In four cells of amorphous InGaZnO₄, semicore potentials raised In's by 10%, Ga's by 9% and Zn's by 4%. No value here is corrected for that. In five defects' cells with the usual potentials, a cutoff of 600 eV or four k-points moved an element's in r²SCAN by under 1% on average. No larger cell was tried, and no second code has repeated a film. Against seven measured couplings of Zn, Ga and O in crystalline oxides and hydroxides, r²SCAN's median miss was 20%, which misses our bar of 15%, LAK's 20% and HSE06's 18%. r²SCAN's were 20 to 26% too small at three Ga, 43% at the one Zn, and up to 17% too large at three O. With semicore potentials, which we tried afterwards, its median miss was 18%. We found none at In or H, or in a film. Sites with no such form, which can be most of them, give no value. Two sites that lead to one form count once, and a quantity is over those that have it in all its methods. The methods share their atoms, so they can agree on a difference that is only the sample's scatter."], "members": [{"member": "In:Ga:Zn = 2:1:3, cooled at 10 K/ps", "note": "Over 29 values, with a standard error of about 0.27. In 18, the form leaves a lasting rearrangement of the film. In 29, the form is of a sort that in HSE06 is almost never as stable as charge +1, except in Ga-rich films with no In. In 16, the form is shallow in r²SCAN, and may ionise in a larger cell. In 6, the form lies over another that a wider search found at its site. In 2, the form relaxes to another structure in HSE06.", "r²SCAN": 4.96, "LAK": 5.21, "HSE06": 5.01}, {"member": "In:Ga:Zn = 5:1:3, cooled at 10 K/ps", "note": "Over 26 values, with a standard error of about 0.24. In 20, the form is shallow in r²SCAN, and may ionise in a larger cell. In 7, the form lies over another that a wider search found at its site. In 26, the form is of a sort that in HSE06 is almost never as stable as charge +1, except in Ga-rich films with no In. In 18, the form leaves a lasting rearrangement of the film. In 3, the form relaxes to another structure in HSE06.", "r²SCAN": 4.77, "LAK": 5.04, "HSE06": 4.81}], "agreement": {"margin": 0.38, "all methods": {"on_each_member's_sign": {"agree": 2, "disagree": 0}, "on_each_pair's_order": {"agree": 0, "disagree": 0, "too_close_to_tell": 1}}, "LAK against r²SCAN": {"on_each_member's_sign": {"agree": 2, "disagree": 0}, "on_each_pair's_order": {"agree": 0, "disagree": 0, "too_close_to_tell": 1}, "mean_difference": 0.26, "mean_absolute_difference_as_percent_of_the_mean_size": 5.3, "mean_absolute_difference_in_changes_between_members_as_percent_of_their_mean_size": null}, "HSE06 against r²SCAN": {"on_each_member's_sign": {"agree": 2, "disagree": 0}, "on_each_pair's_order": {"agree": 0, "disagree": 0, "too_close_to_tell": 1}, "mean_difference": 0.045, "mean_absolute_difference_as_percent_of_the_mean_size": 0.9, "mean_absolute_difference_in_changes_between_members_as_percent_of_their_mean_size": null}}}, {"quantity": "the mean over a film of the size of ¹⁷O's C_Q at the most changed O within 4 Å at charge −1, in MHz", "methods_and_checks": ["Plane-wave PAW DFT in VASP 6.6.1, with the potentials In_d, Ga_d_GW, Zn, O and H, at 450 eV, in a periodic amorphous cell of about 72 metal atoms, made self-consistent at the one k-point (¼, ¼, ¼). Each run begins with a rough one in PBEsol, which in a charged cell gives a BRMIX warning, as it starts from neutral atoms. Every run is a single point at a structure that r²SCAN relaxed in our DFT code, in a cell that a learned potential had quenched. A defect's structure is a minimum from a search about one site. It needn't be the lowest there, nor its charge the stable one. The cell has one defect for about 100 O, and a uniform background cancels any charge. Its O are matched to the perfect film's by the least movement, which also names any vacant site, and a distance from the defect is from the nearest of that site and its H. r²SCAN and LAK are meta-GGAs, and HSE06 is a screened hybrid. A quadrupole coupling, as NMR sees it, is C_Q = eQV_zz/h, where V_zz is the largest principal value in size of the electric field gradient at the nucleus, with the atoms at rest and no spin. η is that tensor's asymmetry, from 0 to 1, and near 1 the sign of C_Q means little. Q is 2.85783 for ²H, −25.58 for ¹⁷O, 772 for ¹¹⁵In, 107 for ⁷¹Ga and 122 for ⁶⁷Zn, in mb (Pyykkö, Mol. Phys. 116, 1328, 2018), the last good to 8%. The cores are frozen, so their polarisation is left out. The atoms described are any H, any hydroxyl's O, the nearest metal to any H on metal and, where electrons are trapped, the nearby metal or pair of metals whose spheres gain most s electrons in r²SCAN. Beside an H, those must also match the metals that hold the electrons in our DFT code. If that leaves no O or no metal, the most changed one is added, which is that within 4 Å whose 1s level the defect moves most, up or down. In, Ga and Zn count as bonded to O within 2.65, 2.35 and 2.5 Å, and to H within 2.45, 2.2 and 2.25, and H to O within 1.3. Against PySCF's r²SCAN with all electrons in 11 small molecules, the gradients at In, Ga and Zn were on average 10 to 12% too small with the usual potentials, and 2 to 4% with semicore ones, which free the next s and p shells. With either they were about 4% too small at O, and 3% too large at H. In four cells of amorphous InGaZnO₄, semicore potentials raised In's by 10%, Ga's by 9% and Zn's by 4%. No value here is corrected for that. In five defects' cells with the usual potentials, a cutoff of 600 eV or four k-points moved an element's in r²SCAN by under 1% on average. No larger cell was tried, and no second code has repeated a film. Against seven measured couplings of Zn, Ga and O in crystalline oxides and hydroxides, r²SCAN's median miss was 20%, which misses our bar of 15%, LAK's 20% and HSE06's 18%. r²SCAN's were 20 to 26% too small at three Ga, 43% at the one Zn, and up to 17% too large at three O. With semicore potentials, which we tried afterwards, its median miss was 18%. We found none at In or H, or in a film. Sites with no such form, which can be most of them, give no value. Two sites that lead to one form count once, and a quantity is over those that have it in all its methods. The methods share their atoms, so they can agree on a difference that is only the sample's scatter."], "members": [{"member": "In:Ga:Zn = 2:1:3, cooled at 10 K/ps", "note": "Over 28 values, with a standard error of about 0.23. In 13, the form leaves a lasting rearrangement of the film. In 28, the form is of a sort that usually isn't the lowest at this charge. In 1, the form relaxes to another structure in HSE06. In 1, the form lies over another that a wider search found at its site.", "r²SCAN": 3.69, "LAK": 3.48, "HSE06": 3.86}, {"member": "In:Ga:Zn = 5:1:3, cooled at 10 K/ps", "note": "Over 24 values, with a standard error of about 0.30. In 24, the form is of a sort that usually isn't the lowest at this charge. In 6, the form leaves a lasting rearrangement of the film."}]}, {"quantity": "the mean over a film of the size of ⁶⁷Zn's C_Q at a metal with a share of the trapped electrons at charge −1 (with two electrons trapped on metals), in MHz", "methods_and_checks": ["Plane-wave PAW DFT in VASP 6.6.1, with the potentials In_d, Ga_d_GW, Zn, O and H, at 450 eV, in a periodic amorphous cell of about 72 metal atoms, made self-consistent at the one k-point (¼, ¼, ¼). Each run begins with a rough one in PBEsol, which in a charged cell gives a BRMIX warning, as it starts from neutral atoms. Every run is a single point at a structure that r²SCAN relaxed in our DFT code, in a cell that a learned potential had quenched. A defect's structure is a minimum from a search about one site. It needn't be the lowest there, nor its charge the stable one. The cell has one defect for about 100 O, and a uniform background cancels any charge. Its O are matched to the perfect film's by the least movement, which also names any vacant site, and a distance from the defect is from the nearest of that site and its H. r²SCAN and LAK are meta-GGAs, and HSE06 is a screened hybrid. A quadrupole coupling, as NMR sees it, is C_Q = eQV_zz/h, where V_zz is the largest principal value in size of the electric field gradient at the nucleus, with the atoms at rest and no spin. η is that tensor's asymmetry, from 0 to 1, and near 1 the sign of C_Q means little. Q is 2.85783 for ²H, −25.58 for ¹⁷O, 772 for ¹¹⁵In, 107 for ⁷¹Ga and 122 for ⁶⁷Zn, in mb (Pyykkö, Mol. Phys. 116, 1328, 2018), the last good to 8%. The cores are frozen, so their polarisation is left out. The atoms described are any H, any hydroxyl's O, the nearest metal to any H on metal and, where electrons are trapped, the nearby metal or pair of metals whose spheres gain most s electrons in r²SCAN. Beside an H, those must also match the metals that hold the electrons in our DFT code. If that leaves no O or no metal, the most changed one is added, which is that within 4 Å whose 1s level the defect moves most, up or down. In, Ga and Zn count as bonded to O within 2.65, 2.35 and 2.5 Å, and to H within 2.45, 2.2 and 2.25, and H to O within 1.3. Against PySCF's r²SCAN with all electrons in 11 small molecules, the gradients at In, Ga and Zn were on average 10 to 12% too small with the usual potentials, and 2 to 4% with semicore ones, which free the next s and p shells. With either they were about 4% too small at O, and 3% too large at H. In four cells of amorphous InGaZnO₄, semicore potentials raised In's by 10%, Ga's by 9% and Zn's by 4%. No value here is corrected for that. In five defects' cells with the usual potentials, a cutoff of 600 eV or four k-points moved an element's in r²SCAN by under 1% on average. No larger cell was tried, and no second code has repeated a film. Against seven measured couplings of Zn, Ga and O in crystalline oxides and hydroxides, r²SCAN's median miss was 20%, which misses our bar of 15%, LAK's 20% and HSE06's 18%. r²SCAN's were 20 to 26% too small at three Ga, 43% at the one Zn, and up to 17% too large at three O. With semicore potentials, which we tried afterwards, its median miss was 18%. We found none at In or H, or in a film. Sites with no such form, which can be most of them, give no value. Two sites that lead to one form count once, and a quantity is over those that have it in all its methods. The methods share their atoms, so they can agree on a difference that is only the sample's scatter."], "members": [{"member": "In:Ga:Zn = 2:1:3, cooled at 10 K/ps", "note": "Over 12 values, with a standard error of about 2.5. In 9, the form is shallow in r²SCAN, and may ionise in a larger cell. In 6, the form leaves a lasting rearrangement of the film. In 12, the form is of a sort that in HSE06 is almost never as stable as charge +1, except in Ga-rich films with no In. In 2, the form lies over another that a wider search found at its site.", "r²SCAN": 20.5, "LAK": 21.2, "HSE06": 21.4}, {"member": "In:Ga:Zn = 5:1:3, cooled at 10 K/ps", "note": "Over 7 values, with a standard error of about 2.0. In 7, the form is shallow in r²SCAN, and may ionise in a larger cell. In 7, the form is of a sort that in HSE06 is almost never as stable as charge +1, except in Ga-rich films with no In. In 4, the form leaves a lasting rearrangement of the film. In 2, the form lies over another that a wider search found at its site.", "r²SCAN": 17.8, "LAK": 18.4, "HSE06": 18.7}], "agreement": {"margin": 3.6, "all methods": {"on_each_member's_sign": {"agree": 2, "disagree": 0}, "on_each_pair's_order": {"agree": 0, "disagree": 0, "too_close_to_tell": 1}}, "LAK against r²SCAN": {"on_each_member's_sign": {"agree": 2, "disagree": 0}, "on_each_pair's_order": {"agree": 0, "disagree": 0, "too_close_to_tell": 1}, "mean_difference": 0.65, "mean_absolute_difference_in_changes_between_members_as_percent_of_their_mean_size": null}, "HSE06 against r²SCAN": {"on_each_member's_sign": {"agree": 2, "disagree": 0}, "on_each_pair's_order": {"agree": 0, "disagree": 0, "too_close_to_tell": 1}, "mean_difference": 0.9, "mean_absolute_difference_as_percent_of_the_mean_size": 4.7, "mean_absolute_difference_in_changes_between_members_as_percent_of_their_mean_size": null}}}, {"quantity": "the mean over a film of the size of ⁶⁷Zn's C_Q at the most changed metal within 4 Å at charge +1, in MHz", "methods_and_checks": ["Plane-wave PAW DFT in VASP 6.6.1, with the potentials In_d, Ga_d_GW, Zn, O and H, at 450 eV, in a periodic amorphous cell of about 72 metal atoms, made self-consistent at the one k-point (¼, ¼, ¼). Each run begins with a rough one in PBEsol, which in a charged cell gives a BRMIX warning, as it starts from neutral atoms. Every run is a single point at a structure that r²SCAN relaxed in our DFT code, in a cell that a learned potential had quenched. A defect's structure is a minimum from a search about one site. It needn't be the lowest there, nor its charge the stable one. The cell has one defect for about 100 O, and a uniform background cancels any charge. Its O are matched to the perfect film's by the least movement, which also names any vacant site, and a distance from the defect is from the nearest of that site and its H. r²SCAN and LAK are meta-GGAs, and HSE06 is a screened hybrid. A quadrupole coupling, as NMR sees it, is C_Q = eQV_zz/h, where V_zz is the largest principal value in size of the electric field gradient at the nucleus, with the atoms at rest and no spin. η is that tensor's asymmetry, from 0 to 1, and near 1 the sign of C_Q means little. Q is 2.85783 for ²H, −25.58 for ¹⁷O, 772 for ¹¹⁵In, 107 for ⁷¹Ga and 122 for ⁶⁷Zn, in mb (Pyykkö, Mol. Phys. 116, 1328, 2018), the last good to 8%. The cores are frozen, so their polarisation is left out. The atoms described are any H, any hydroxyl's O, the nearest metal to any H on metal and, where electrons are trapped, the nearby metal or pair of metals whose spheres gain most s electrons in r²SCAN. Beside an H, those must also match the metals that hold the electrons in our DFT code. If that leaves no O or no metal, the most changed one is added, which is that within 4 Å whose 1s level the defect moves most, up or down. In, Ga and Zn count as bonded to O within 2.65, 2.35 and 2.5 Å, and to H within 2.45, 2.2 and 2.25, and H to O within 1.3. Against PySCF's r²SCAN with all electrons in 11 small molecules, the gradients at In, Ga and Zn were on average 10 to 12% too small with the usual potentials, and 2 to 4% with semicore ones, which free the next s and p shells. With either they were about 4% too small at O, and 3% too large at H. In four cells of amorphous InGaZnO₄, semicore potentials raised In's by 10%, Ga's by 9% and Zn's by 4%. No value here is corrected for that. In five defects' cells with the usual potentials, a cutoff of 600 eV or four k-points moved an element's in r²SCAN by under 1% on average. No larger cell was tried, and no second code has repeated a film. Against seven measured couplings of Zn, Ga and O in crystalline oxides and hydroxides, r²SCAN's median miss was 20%, which misses our bar of 15%, LAK's 20% and HSE06's 18%. r²SCAN's were 20 to 26% too small at three Ga, 43% at the one Zn, and up to 17% too large at three O. With semicore potentials, which we tried afterwards, its median miss was 18%. We found none at In or H, or in a film. Sites with no such form, which can be most of them, give no value. Two sites that lead to one form count once, and a quantity is over those that have it in all its methods. The methods share their atoms, so they can agree on a difference that is only the sample's scatter."], "members": [{"member": "In:Ga:Zn = 2:1:3, cooled at 10 K/ps", "note": "Over 13 values, with a standard error of about 2.0. In 1, the form lies over another that a wider search found at its site. In 8, the form leaves a lasting rearrangement of the film.", "r²SCAN": 22.3, "LAK": 22.7, "HSE06": 23.1}, {"member": "In:Ga:Zn = 5:1:3, cooled at 10 K/ps", "note": "Over 8 values, with a standard error of about 3.8. In 2, the form leaves a lasting rearrangement of the film. In 1, the form relaxes to another structure in HSE06. In 1, the form lies over another that a wider search found at its site."}]}, {"quantity": "the mean over a film of the size of ⁶⁷Zn's C_Q at the nearest metal to an H on metal at charge −1, in MHz", "methods_and_checks": ["Plane-wave PAW DFT in VASP 6.6.1, with the potentials In_d, Ga_d_GW, Zn, O and H, at 450 eV, in a periodic amorphous cell of about 72 metal atoms, made self-consistent at the one k-point (¼, ¼, ¼). Each run begins with a rough one in PBEsol, which in a charged cell gives a BRMIX warning, as it starts from neutral atoms. Every run is a single point at a structure that r²SCAN relaxed in our DFT code, in a cell that a learned potential had quenched. A defect's structure is a minimum from a search about one site. It needn't be the lowest there, nor its charge the stable one. The cell has one defect for about 100 O, and a uniform background cancels any charge. Its O are matched to the perfect film's by the least movement, which also names any vacant site, and a distance from the defect is from the nearest of that site and its H. r²SCAN and LAK are meta-GGAs, and HSE06 is a screened hybrid. A quadrupole coupling, as NMR sees it, is C_Q = eQV_zz/h, where V_zz is the largest principal value in size of the electric field gradient at the nucleus, with the atoms at rest and no spin. η is that tensor's asymmetry, from 0 to 1, and near 1 the sign of C_Q means little. Q is 2.85783 for ²H, −25.58 for ¹⁷O, 772 for ¹¹⁵In, 107 for ⁷¹Ga and 122 for ⁶⁷Zn, in mb (Pyykkö, Mol. Phys. 116, 1328, 2018), the last good to 8%. The cores are frozen, so their polarisation is left out. The atoms described are any H, any hydroxyl's O, the nearest metal to any H on metal and, where electrons are trapped, the nearby metal or pair of metals whose spheres gain most s electrons in r²SCAN. Beside an H, those must also match the metals that hold the electrons in our DFT code. If that leaves no O or no metal, the most changed one is added, which is that within 4 Å whose 1s level the defect moves most, up or down. In, Ga and Zn count as bonded to O within 2.65, 2.35 and 2.5 Å, and to H within 2.45, 2.2 and 2.25, and H to O within 1.3. Against PySCF's r²SCAN with all electrons in 11 small molecules, the gradients at In, Ga and Zn were on average 10 to 12% too small with the usual potentials, and 2 to 4% with semicore ones, which free the next s and p shells. With either they were about 4% too small at O, and 3% too large at H. In four cells of amorphous InGaZnO₄, semicore potentials raised In's by 10%, Ga's by 9% and Zn's by 4%. No value here is corrected for that. In five defects' cells with the usual potentials, a cutoff of 600 eV or four k-points moved an element's in r²SCAN by under 1% on average. No larger cell was tried, and no second code has repeated a film. Against seven measured couplings of Zn, Ga and O in crystalline oxides and hydroxides, r²SCAN's median miss was 20%, which misses our bar of 15%, LAK's 20% and HSE06's 18%. r²SCAN's were 20 to 26% too small at three Ga, 43% at the one Zn, and up to 17% too large at three O. With semicore potentials, which we tried afterwards, its median miss was 18%. We found none at In or H, or in a film. Sites with no such form, which can be most of them, give no value. Two sites that lead to one form count once, and a quantity is over those that have it in all its methods. The methods share their atoms, so they can agree on a difference that is only the sample's scatter."], "members": [{"member": "In:Ga:Zn = 2:1:3, cooled at 10 K/ps", "note": "Over 17 values, with a standard error of about 1.7. In 17, the form is of a sort that usually isn't the lowest at this charge. In 1, the form relaxes to another structure in HSE06. In 8, the form leaves a lasting rearrangement of the film.", "r²SCAN": 19.1, "LAK": 19.5, "HSE06": 19.8}, {"member": "In:Ga:Zn = 5:1:3, cooled at 10 K/ps", "note": "Over 11 values, with a standard error of about 2.1. In 11, the form is of a sort that usually isn't the lowest at this charge. In 3, the form leaves a lasting rearrangement of the film."}]}]}